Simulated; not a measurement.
{"formula": "Ca4ZnGa3", "space_group": "Pmm2", "property": "electric field gradients and quadrupole couplings", "method": {"name": "r²SCAN", "program": "dft", "known_error": "In our tests on 74 crystals, 83 quadrupole couplings of various elements lay typically 10% from the measured ones, and within 25% four times in five, though small ones can be far off."}, "notes": ["The gradients are for atoms at rest. Vzz is the tensor's principal value of largest size. A coupling is the size of eQVzz/h, for the isotope's tabulated quadrupole moment Q (Stone, IAEA, INDC(NDS)-0833, 2021). A site's number counts its element's sites in the structure's order."], "caution": "Some of these results are doubtful; see the notes after them.", "structure": {"cell": {"a": 4.058, "b": 4.434, "c": 11.458}, "sites": [["Ca", "1a", 0, 0, 0], ["Ca", "1b", 0, 0.5, 0.2904], ["Ca", "1c", 0.5, 0, 0.4987], ["Ca", "1d", 0.5, 0.5, 0.7903], ["Zn", "1a", 0, 0, 0.7021], ["Ga", "1b", 0, 0.5, 0.5823], ["Ga", "1c", 0.5, 0, 0.213], ["Ga", "1d", 0.5, 0.5, 0.077]], "relaxed_in": "r²SCAN", "starting_structure": "a calculated one from the Alexandria database"}, "values": {"sites": {"Ca1": {"Vzz_1e21_V_per_m2": 0.64, "asymmetry": 0.33, "isotope": "43Ca", "quadrupole_coupling_size_MHz": 0.629, "highest_NQR_line_MHz": 0.133}, "Ca2": {"Vzz_1e21_V_per_m2": 0.76, "asymmetry": 0.3, "isotope": "43Ca", "quadrupole_coupling_size_MHz": 0.753, "highest_NQR_line_MHz": 0.16}, "Ca3": {"Vzz_1e21_V_per_m2": -0.19, "asymmetry": 0.99, "isotope": "43Ca", "quadrupole_coupling_size_MHz": 0.189, "highest_NQR_line_MHz": 0.036}, "Ca4": {"Vzz_1e21_V_per_m2": 0.9, "asymmetry": 0.86, "isotope": "43Ca", "quadrupole_coupling_size_MHz": 0.885, "highest_NQR_line_MHz": 0.175}, "Zn": {"Vzz_1e21_V_per_m2": 7.45, "asymmetry": 0.76, "isotope": "67Zn", "quadrupole_coupling_size_MHz": 22.0, "highest_NQR_line_MHz": 6.05}, "Ga1": {"Vzz_1e21_V_per_m2": 8.6, "asymmetry": 0.73, "Vzz_axis": "along a", "isotope": "69Ga", "quadrupole_coupling_size_MHz": 35.5, "highest_NQR_line_MHz": 19.3}, "Ga2": {"Vzz_1e21_V_per_m2": 6.06, "asymmetry": 0.27, "Vzz_axis": "along a", "isotope": "69Ga", "quadrupole_coupling_size_MHz": 25.1, "highest_NQR_line_MHz": 12.7}, "Ga3": {"Vzz_1e21_V_per_m2": 5.99, "asymmetry": 0.11, "Vzz_axis": "along a", "isotope": "69Ga", "quadrupole_coupling_size_MHz": 24.8, "highest_NQR_line_MHz": 12.4}}}, "ground_state": {"method": "r²SCAN", "program": "dft", "energy_above_hull_meV_per_atom": 18, "magnetic_order": "none"}, "notes_on_the_results": {"notes": ["By Löwdin's projections, Ga1's p orbital along the axis of Vzz holds 0.84 electrons, and the two across it 1.10 each on average; Ga2's p orbital along the axis of Vzz holds 0.80 electrons, and the two across it 0.87 each on average; Ga3's p orbital along the axis of Vzz holds 0.79 electrons, and the two across it 0.87 each on average. These counts move charge from anions to cations, so they compare only between sites with like neighbours, and to about 0.03 electron. In our tests such counts followed large changes of a gradient, but not always those of about 10%.", "At Ca1, Ca2, Ca3, Ca4 and Zn, a coarser mesh of k-points may change the gradient by up to a quarter, or by 0.04 × 10²¹ V/m² where it is small.", "Where the asymmetry is near 1, Vzz's sign and axis say little."]}, "run_times": {"this_property": ["r²SCAN single point with electric field gradients, 2 runs (8 atoms): 18 s (880 k-points) and 36 s (1,820 k-points) on 16 vCPUs (AMD EPYC).", "r²SCAN single point (8 atoms, 432 k-points): 45 s on 4 vCPUs (AMD EPYC).", "Together these used 17 vCPU-minutes."]}}